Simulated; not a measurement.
{"formula": "Rb3CuSe2", "space_group": "R-3c", "property": "relaxed structure and formation energy", "method": {"name": "r²SCAN+rVV10", "program": "dft", "known_error": "On compounds with a large volume per atom in our tests, it missed measured formation enthalpies by 0.06 eV per atom and volumes by 1.7% on average. Its competing phases and elements may have used any of our builds. Put on one zero, their energies agreed within 0.13 meV per atom in nine of ten, but about one magnetic run in fifty ended in another state."}, "notes": ["A learned potential took the relaxation's first steps, and DFT finished it. No distortion of lower symmetry was looked for, except any that an order of spins or orbitals brings, so the crystal may be unstable against one.", "The hull is built from a list of measured and predicted phases of these elements, in the same method. Most of those were relaxed by a learned potential and then loosely by DFT, which in a few left the potential's cell as it was.", "In our tests the cohesive energies of 22 transition metals missed by 0.4 eV per atom on average, and a compound carries its elements' errors in proportion.", "The formation energy is relative to bcc Rb, fcc Cu and trigonal Se.", "Our list of phases has no other structure of this formula, so none was compared.", "r²SCAN+rVV10 puts Cu's and Ag's filled d levels too high, so such a compound's gap is typically 0.6 to 1.1 eV too narrow, and can close."], "structure": {"cell": {"a": 9.266, "c": 17.988}, "sites": [["Rb", "18e", 0.2837, 0, 0.25], ["Cu", "6b", 0, 0, 0], ["Se", "12c", 0, 0, 0.1245]], "relaxed_in": "r²SCAN+rVV10", "before_relaxation": {"source": "a calculated one from the Open Quantum Materials Database", "space_group": "R-3c", "cell": {"a": 9.426, "c": 18.262}, "sites": [["Rb", "18e", 0.2848, 0, 0.25], ["Cu", "6b", 0, 0, 0], ["Se", "12c", 0, 0, 0.1242]]}}, "values": {"formation_energy_eV_per_atom": -1.033, "energy_above_hull_meV_per_atom": 0, "cohesive_energy_eV_per_atom": 3.04, "band_gap_eV": 2.08, "gap_is_direct": true, "least_direct_gap_eV": 2.08, "density_g_per_cm3": 3.56, "volume_Å3_per_atom": 37.16, "magnetic_order": "none", "dimensions_of_bonding": 3, "is_polar": false, "nearest_neighbours_Å": {"Cu–Se": 2.24, "Rb–Se": 3.42}, "neighbours": {"Rb": "4 Se (2 at 3.42 and 2 at 3.47 Å) [RbSe₄, with angles of 81, 108 and 126°]", "Cu": "2 Se at 2.24 Å (180° apart)", "Se": "1 Cu at 2.24 Å and 6 Rb (3 at 3.42 and 3 at 3.47 Å)"}, "shortest_distances_of_other_pairs_Å": {"Rb–Cu": 3.66}, "lowest_mixture_of_other_formulas": [{"formula": "RbCuSe", "space_group": "Cmcm", "share_of_atoms": 0.5, "formation_energy_eV_per_atom": -0.794, "structure_is_from": "Alexandria"}, {"formula": "Rb2Se", "space_group": "Pnma", "share_of_atoms": 0.5, "formation_energy_eV_per_atom": -1.264, "structure_is_by_analogy": true}], "energy_above_that_mixture_meV_per_atom": -4}, "notes_on_the_results": {"notes": ["The Rb₂Se in the mixture lies 3 meV per atom below a measured form, which is in space group Fm-3m (COD 1535077).", "The relaxed crystal is itself among the listed phases, one from OQMD.", "No moments survive from a start with parallel spins.", "The band gap is direct, at Γ."]}, "run_times": {"relaxation_and_ground_state": ["r²SCAN+rVV10 single point (12 atoms, 3×3×3 k-mesh, spin-polarised): 9 s on 4 vCPUs (AMD EPYC 9R45).", "r²SCAN+rVV10 relaxation (12 atoms, 3×3×3 k-mesh, 5 steps): 17 s on 4 vCPUs (Intel Xeon 6975P-C).", "r²SCAN+rVV10 relaxation (12 atoms, 80 k-points, 2 steps): 8 s on 16 vCPUs (Intel Xeon).", "r²SCAN+rVV10 single point with band energies, 2 runs (12 atoms, 3×3×3 k-mesh): 13 s (bands at 3 k-points) and 17 s (bands at 35 k-points) on 4 vCPUs.", "Together these used 5.9 vCPU-minutes."]}}